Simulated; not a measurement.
{"formula": "Cs2AlTe3O12", "space_group": "R-3m", "property": "electric field gradients and quadrupole couplings", "method": {"name": "r²SCAN", "program": "dft", "known_error": "In our tests on 74 crystals, none a known magnet or with a U, 83 quadrupole couplings lay typically 10% from the measured ones, but small ones can be far off, and in four salts with nearly degenerate d orbitals Fe's Mössbauer splittings were mostly 1.6 to 3 times too large."}, "notes": ["The gradients are for atoms at rest. Vzz is the tensor's principal value of largest size. A coupling is the size of eQVzz/h, for the isotope's tabulated quadrupole moment Q (Stone, IAEA, INDC(NDS)-0833, 2021). A site's number counts its element's sites in the structure's order.", "Spin–orbit coupling is left out, which can move the gradients at and beside Te. In our tests it moved some heavy elements' by next to nothing, and Bi's in Bi₂Se₃ by over half.", "The gradients are those of the magnetic state, whose order, uneven filling of the orbitals or slight distortion can give a site a gradient or an asymmetry that the structure's symmetry forbids. Where it makes a site's atoms differ, the largest is given. An NQR line leaves out the hyperfine field of that order, which would split it.", "The remaining notes are on the crystal's structure and ground state.", "Without a U, r²SCAN can turn an insulating oxide or halide with moments into a metal.", "r²SCAN can give a metal moments that are too large, or that the real one lacks, and can choose the wrong order."], "caution": "Some of these results are doubtful; see the notes after them.", "values": {"sites": {"Cs": {"Vzz_1e21_V_per_m2": 1.21, "asymmetry": 0.0, "isotope": "133Cs", "quadrupole_coupling_size_MHz": 0.1, "highest_NQR_line_MHz": 0.021}, "Al": {"Vzz_1e21_V_per_m2": -0.36, "asymmetry": 0.0, "Vzz_axis": "along c", "isotope": "27Al", "quadrupole_coupling_size_MHz": 1.29, "highest_NQR_line_MHz": 0.386}, "Te": {"Vzz_1e21_V_per_m2": -20.2, "asymmetry": 0.21}, "O1": {"Vzz_1e21_V_per_m2": 12.8, "asymmetry": 0.32, "isotope": "17O", "quadrupole_coupling_size_MHz": 7.93, "highest_NQR_line_MHz": 2.33}, "O2": {"Vzz_1e21_V_per_m2": 13.9, "asymmetry": 0.48, "isotope": "17O", "quadrupole_coupling_size_MHz": 8.62, "highest_NQR_line_MHz": 2.48}}}, "structure": {"cell": {"a": 7.216, "c": 17.067}, "sites": [["Cs", "6c", 0, 0, 0.3707], ["Al", "3a", 0, 0, 0], ["Te", "9d", 0.5, 0, 0.5], ["O", "18h", 0.1266, 0.8734, 0.9389], ["O", "18h", 0.1304, 0.8696, 0.1934]], "relaxed_in": "r²SCAN", "starting_structure": "a calculated one from the Materials Project"}, "ground_state": {"method": "r²SCAN", "program": "dft", "energy_above_hull_meV_per_atom": 7, "magnetic_order": "ferromagnetic", "kind_of_order_is_decided_in_this_method": false}, "notes_on_the_results": {"notes": ["By Löwdin's projections, Al's p orbital along the axis of Vzz holds 0.44 electrons, and the two across it 0.43 each on average. These counts move charge from anions to cations, so they compare only between sites with like neighbours, and to about 0.03 electron. In our tests an imbalance of under 0.2 electron followed the gradient poorly.", "At Cs, Te, O1 and O2, a coarser mesh of k-points may change the gradient by up to a quarter, or by 0.04 × 10²¹ V/m² where it is small.", "The remaining notes are on the crystal's structure and ground state.", "The magnetic order is undecided, since a rougher run with opposed spins, which are slight within the atomic spheres, ended near or below parallel spins and wasn't followed up.", "The ground state's Fermi level lies about 0.2 eV below a gap of about 1.8 eV, with 1 hole between them for every 18 atoms."]}, "run_times": {"this_property": ["r²SCAN single point with electric field gradients, 2 runs (18 atoms, spin-polarised): 27 s (9×9×9 k-mesh) and 27 s (7×7×7 k-mesh) on 16 vCPUs.", "r²SCAN single point (18 atoms, 7×7×7 k-mesh, spin-polarised): 44 s on 16 vCPUs (Intel Xeon).", "Together these used 26 vCPU-minutes."]}}